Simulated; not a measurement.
{"formula": "Rh6IrGa", "space_group": "P4/mmm", "property": "electric field gradients and quadrupole couplings", "method": {"name": "r²SCAN", "program": "our DFT code", "known_error": "In our tests on 74 crystals, 83 quadrupole couplings of various elements lay typically 10% from the measured ones, and within 25% four times in five, though small ones can be far off."}, "notes": ["The gradients are for atoms at rest. Vzz is the tensor's principal value of largest size. A coupling is the size of eQVzz/h, for the isotope's tabulated quadrupole moment Q (Stone, IAEA, INDC(NDS)-0833, 2021). A site's number counts its element's sites in the structure's order. The gradients are calculated with harder PAW data than usual, which can change the gradients at elements other than Ir by about a tenth.", "Spin–orbit coupling is left out, which can move the gradients at and beside Ir. In our tests it moved some heavy elements' by next to nothing, and Bi's in Bi₂Se₃ by over half.", "The gradient at Ir is less sure than the known error says. In our repeats of gradients over 0.3 × 10²¹ V/m² that passed our other checks, our DFT code's and VASP's sizes differed by over a quarter at 17 of 48 sites of Ni and 12 of 44 of Ir, against 4% of all others."], "caution": "Some of these results are doubtful; see the notes after them.", "structure": {"cell": {"a": 3.804, "c": 7.63}, "sites": [["Rh", "1a", 0, 0, 0], ["Rh", "1b", 0, 0, 0.5], ["Rh", "4i", 0, 0.5, 0.2465], ["Ir", "1c", 0.5, 0.5, 0], ["Ga", "1d", 0.5, 0.5, 0.5]], "relaxed_in": "r²SCAN", "starting_structure": "a calculated one from the Alexandria database"}, "values": {"sites": {"Rh1": {"Vzz_1e21_V_per_m2": -0.73, "asymmetry": 0.0}, "Rh2": {"Vzz_1e21_V_per_m2": -2.4, "asymmetry": 0.0}, "Rh3": {"Vzz_1e21_V_per_m2": -2.59, "asymmetry": 0.12}, "Ga": {"Vzz_1e21_V_per_m2": -0.41, "asymmetry": 0.0, "isotope": "69Ga", "quadrupole_coupling_size_MHz": 1.68, "highest_NQR_line_MHz": 0.839}}}, "ground_state": {"method": "r²SCAN", "program": "our DFT code", "energy_above_hull_meV_per_atom": 10, "magnetic_order": "none"}, "notes_on_the_results": {"notes": ["At Ir, a coarser mesh of k-points changes the gradient by 16%.", "By Löwdin's projections, Ir's d orbitals hold 7.77 electrons, and dxy + dx²−y² − (dxz + dyz)/2 − dz² is +0.01, with z along the axis of Vzz. These counts move charge from anions to cations, so they compare only between sites with like neighbours, and to about 0.03 electron. A positive imbalance makes Vzz more positive, but uneven p orbitals, which aren't counted, often outweigh it.", "At Rh1, Rh2, Rh3 and Ga, a coarser mesh of k-points may change the gradient by up to a quarter, or by 0.04 × 10²¹ V/m² where it is small."]}, "run_times": {"this_property": ["Our DFT code, r²SCAN single point with electric field gradients (8 atoms, 3,584 k-points, 800 eV cutoff): 74 s on 16 vCPUs (Intel Xeon).", "Our DFT code, r²SCAN single point with electric field gradients (8 atoms, 1,690 k-points, 800 eV cutoff): 2.8 min on 4 vCPUs (Intel Xeon).", "Our DFT code, r²SCAN single point (8 atoms, 810 k-points): 35 s on 4 vCPUs (Intel Xeon).", "Together these used 33 vCPU-minutes."]}}